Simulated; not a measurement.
{"compound": "Zr(C15H28N3)(NMe2)3", "formula": "C21H46N6Zr", "g_per_mol": 473.9, "ligands_with_charges_guessed_from_their_bond_lengths": {"C15H28N3": "CN(C)C(=NC1CCCCC1)[N-]C1CCCCC1, bound by 2 N in the start", "NMe2": "C[N-]C, bound by 1 N in the start"}, "crystal": "This packing is hypothetical. The start is the measured structure of Ti(C15H28N3)(NMe2)3 (at 120 K, Panda et al., 2010, doi:10.1021/om901027v; COD 4067590), with its Ti replaced by Zr. A real crystal of the compound, if there is one, may pack or join in another way, which would probably make it less volatile. As it's used here, it's in P2_1/c and is made of molecules, with 4 C21H46N6Zr in a primitive cell.", "method": "Plane-wave PAW DFT in VASP 6.6.1, at 520 eV, without spin–orbit coupling. rev-vdW-DF2 relaxed the crystal, with its cell and in its starting symmetry unless a mode at Γ proved clearly unstable, and the free molecule. r²SCAN-D4, r²SCAN+rVV10 and, in all but the dearest crystals, PBE0-D4 are single points on those structures. The compound is taken to stay this crystal and to evaporate whole: melting, other crystal forms, the loss of a ligand and decomposition weren't calculated, so a value doesn't show that it can be sublimed. Each molecule is in a cube that keeps it over 9 Å from its images, with a dipole correction. The crystal's k-mesh is 2×2×1 for its energies, in a primitive cell of 11.1×12.7×18.4 Å, and repeats over at least 10.5 Å for its relaxation. PBE0's exact exchange is cut off at 7 Å in both phases. No larger or smaller molecule was tried in the vapour. Its vibrations weren't calculated, so it has no vapour pressure, and the crystal's stability is untested.", "known_errors": ["In a check against measurements, rev-vdW-DF2 met our marks for enthalpies and temperatures, but missed our mark for changes between like compounds. They're mostly halides, carbonyls, cyclopentadienyls and β-diketonates, with no amide or alkoxide. Some vibrations, single points and gases' shapes were redone after its first scores.", "On 69 measured crystals the enthalpy's mean error was 13% in rev-vdW-DF2, 13% in r²SCAN-D4, 19% in r²SCAN+rVV10 and 11% in PBE0-D4, with biases of +8%, +3%, +17% and +3%. Part of that is the measurements', as two of one compound differ by 13% on average, in the 39 that have several. In rev-vdW-DF2 the change between 92 like pairs was off by 14 kJ/mol (81% of its mean size), with the right sign in 40 of the 53 changes of 10 kJ/mol or more.", "On 29, the kelvins at which a measured pressure is reached were off by 8%, 12%, 8% and 12%, in that order of methods, and the pressures by a mean 1.0, 1.6, 1.0 and 1.7 powers of ten. For the 16 metal-organics, hypothetical packings included, log10 of the calculated pressure over the measured one averaged +1.2, +1.9, +0.1 and +2.4, and 9 M(acac)3's entropies of sublimation were 12 to 20% too high, which r²SCAN+rVV10's high enthalpies offset.", "Hypothetical packings were off by 24% in 25 enthalpies and 15% in 6 temperatures, in rev-vdW-DF2. The worst temperature, ZrBr4's, was off by -44%.", "A second DFT program, our DFT code, repeated 44 early crystals' static energies on the same structures. It differed by a mean 1.5% in r²SCAN+rVV10, but was always lower in rev-vdW-DF2: by 4 to 7% for compounds with carbon, and by up to 18% for halides.", "In small crystals, 680 eV (six tested) or finer grids (five) moved the static energies by 0.6% at most. Another 3 Å on the least vacuum and the mesh's least repeat (eleven) moved them by up to 0.3%, or 2% in SbI3. A larger cell for the vibrations moved six crystals' entropies by up to 1.6%, and their lowest optical modes by up to 7%, but in 39 whose first cell had forces of over 0.04 eV/Å it moved the entropy by up to 6%, and in 17 of those a low mode by 10 to 58%. ", "For a random 30 early molecules of over 35 atoms, a longer search of the gas's shapes, from another seed, gained at most 0.6 kJ/mol (0.3% of the static energy). "], "spin": {"net_unpaired_electrons": "0", "about": "No other spin of the crystal's own molecule was calculated."}, "sublimation": [{"change": "Zr(C15H28N3)(NMe2)3, crystal → Zr(C15H28N3)(NMe2)3, gas", "static_energy_kJ_per_mol": {"rev-vdW-DF2": 145.6, "r²SCAN-D4": 126.5, "r²SCAN+rVV10": 151.3, "PBE0-D4": 116.7, "range": "34.6 kJ/mol, 26% of their mean size"}, "enthalpy_at_298_K_kJ_per_mol_guessed_as_2RT_less": {"rev-vdW-DF2": 140.6, "r²SCAN-D4": 121.6, "r²SCAN+rVV10": 146.3, "PBE0-D4": 111.8, "range": "34.5 kJ/mol, 27% of their mean size"}}], "parts_of_the_first_static_energy_kJ_per_mol": {"parting_the_rigid_molecules_in_rev-vdW-DF2": 152.9, "their_relaxing_in_the_gas_in_rev-vdW-DF2": -7.4, "the_D4_term_of_r²SCAN-D4": 90.4, "the_D4_term_of_PBE0-D4": 140.1}, "in_rev-vdW-DF2": {"mean_bonds_Å": {"relaxed_crystal": {"Zr–N": 2.162}, "gas": {"Zr–N": 2.163}}, "crystal": {"density_g_per_cm3": 1.26, "short_contacts_between_molecules_Å": {"H···H": 2.14, "C···H": 2.82, "C···C": 3.58}, "space_group": "P2_1/c", "hall_symbol": "-P 2ybc", "cell_Å_and_degrees": [12.694, 11.127, 18.446, 90.0, 106.483, 90.0], "fractional_sites": "Zr 0.7551 0.9483 0.1643; N 0.7105 0.0872 0.9519; N 0.7438 0.0390 0.2628; N 0.9192 0.9052 0.2032; N 0.6483 0.8113 0.1738; N 0.7179 0.1003 0.0829; N 0.7244 0.9160 0.0349; C 0.7696 0.1972 0.9467; C 0.6659 0.0247 0.8807; C 0.6435 0.0585 0.2837; C 0.8352 0.0990 0.3157; C 0.9586 0.8065 0.2550; C 0.0074 0.9801 0.1934; C 0.5569 0.7666 0.1135; C 0.6584 0.7490 0.2446; C 0.5799 0.4160 0.1542; C 0.9445 0.6569 0.9790; C 0.5016 0.3307 0.0993; C 0.6876 0.4294 0.1332; C 0.9351 0.7823 0.9435; C 0.8339 0.6157 0.9885; C 0.5553 0.2076 0.0983; C 0.7418 0.3068 0.1320; C 0.8884 0.8732 0.9885; C 0.7865 0.7084 0.0320; C 0.6650 0.2178 0.0788; C 0.7749 0.8320 0.9937; C 0.7169 0.0344 0.0208; H 0.8113 0.2314 0.0033; H 0.7142 0.2673 0.9144; H 0.8327 0.1788 0.9171; H 0.7303 0.9826 0.8591; H 0.6214 0.0903 0.8381; H 0.6071 0.9558 0.8867; H 0.6524 0.0293 0.3429; H 0.5748 0.0074 0.2463; H 0.6186 0.1550 0.2807; H 0.8275 0.1988 0.3128; H 0.9136 0.0752 0.3047; H 0.8413 0.0735 0.3751; H 0.0178 0.7493 0.2366; H 0.8900 0.7485 0.2588; H 0.0012 0.8390 0.3129; H 0.9746 0.0563 0.1554; H 0.0582 0.0177 0.2482; H 0.0644 0.9291 0.1687; H 0.5697 0.6723 0.0979; H 0.5453 0.8220 0.0624; H 0.4792 0.7675 0.1299; H 0.5796 0.7494 0.2599; H 0.7209 0.7927 0.2912; H 0.6823 0.6531 0.2423; H 0.5978 0.3792 0.2122; H 0.5408 0.5043 0.1549; H 0.9748 0.5917 0.9445; H 0.0060 0.6593 0.0353; H 0.4796 0.3702 0.0418; H 0.4241 0.3208 0.1147; H 0.6703 0.4715 0.0765; H 0.7446 0.4906 0.1728; H 0.8802 0.7779 0.8850; H 0.0156 0.8130 0.9388; H 0.7753 0.6020 0.9318; H 0.8427 0.5277 0.0174; H 0.5715 0.1655 0.1546; H 0.4999 0.1468 0.0572; H 0.7654 0.2675 0.1895; H 0.8185 0.3161 0.1153; H 0.8833 0.9631 0.9625; H 0.9435 0.8815 0.0468; H 0.8411 0.7176 0.0905; H 0.7057 0.6791 0.0367; H 0.6455 0.2537 0.0205; H 0.7218 0.8187 0.9350"}, "gas": {"Zr(C15H28N3)(NMe2)3": {"search": "The learned potential OrbMol-v2 relaxed 40 shaken starts, with any groups turned, and no other isomer tried. DFT relaxed the shape that it has in the crystal's start, and the potential's lowest. They ended within 0.3 kJ/mol.", "ligand_atoms_at_bonding_distance": "Zr has 5 N", "dipole_D": 3.48, "structure_Å": "Zr -0.617 -0.794 -0.380; N 1.703 2.252 1.102; N -2.577 -0.608 -1.138; N -0.928 -2.048 1.227; N 0.163 -1.714 -2.061; N -0.320 1.328 0.222; N 1.510 0.022 0.190; C 1.112 3.056 2.157; C 3.123 2.437 0.887; C -3.783 -0.757 -0.345; C -2.909 -0.287 -2.512; C -0.848 -3.493 1.275; C -1.387 -1.473 2.477; C 1.270 -1.287 -2.890; C -0.518 -2.872 -2.609; C -2.826 4.143 -1.863; C 3.738 -2.795 2.583; C -1.354 4.041 -2.275; C -2.981 4.013 -0.345; C 3.504 -1.396 3.159; C 3.998 -2.725 1.076; C -0.728 2.741 -1.760; C -2.355 2.714 0.169; C 2.366 -0.679 2.425; C 2.860 -2.007 0.347; C -0.884 2.598 -0.236; C 2.625 -0.599 0.909; C 1.002 1.212 0.513; H 1.686 2.927 3.095; H 0.080 2.728 2.337; H 1.110 4.131 1.904; H 3.420 1.961 -0.055; H 3.742 2.028 1.710; H 3.334 3.518 0.811; H -3.542 -1.004 0.701; H -4.433 -1.567 -0.742; H -4.403 0.168 -0.338; H -3.582 -1.054 -2.956; H -2.000 -0.237 -3.133; H -3.440 0.688 -2.604; H -0.129 -3.838 2.049; H -0.512 -3.897 0.306; H -1.830 -3.954 1.514; H -1.441 -0.372 2.404; H -2.398 -1.842 2.757; H -0.708 -1.716 3.322; H 2.028 -2.092 -3.011; H 1.772 -0.418 -2.438; H 0.935 -1.007 -3.913; H -0.884 -2.689 -3.643; H -1.396 -3.137 -1.994; H 0.149 -3.759 -2.652; H -3.396 3.333 -2.356; H -3.258 5.095 -2.215; H 4.577 -3.289 3.099; H 2.840 -3.416 2.767; H -0.800 4.904 -1.858; H -1.252 4.104 -3.371; H -2.491 4.878 0.143; H -4.046 4.057 -0.062; H 4.435 -0.804 3.061; H 3.281 -1.452 4.238; H 4.948 -2.186 0.897; H 4.131 -3.738 0.660; H -1.221 1.876 -2.242; H 0.345 2.688 -2.021; H -2.891 1.843 -0.247; H -2.438 2.644 1.269; H 2.217 0.333 2.839; H 1.419 -1.230 2.572; H 1.923 -2.585 0.454; H 3.067 -1.938 -0.733; H -0.337 3.446 0.220; H 3.568 -0.035 0.756"}}}, "run_times": ["r²SCAN single point on a molecule, to choose its spin, in VASP (74 atoms): 77 s on 32 vCPUs (AMD EPYC).", "rev-vdW-DF2 relaxation of a crystal and its cell in VASP (296 atoms): 1,576 s on 32 vCPUs (AMD EPYC).", "single points on a crystal, up to r²SCAN+rVV10, in VASP (296 atoms): 859 s on 32 vCPUs (AMD EPYC).", "single points on a crystal, up to PBE0, in VASP (296 atoms): 5,317 s on 32 vCPUs (AMD EPYC).", "rev-vdW-DF2 single point on a molecule in its crystal's shape, in VASP (74 atoms): 130 s on 32 vCPUs (AMD EPYC).", "a search of a molecule's shapes, with the learned potential OrbMol-v2 (74 atoms): 315 s on 8 vCPUs (AMD EPYC).", "rev-vdW-DF2 relaxation of a molecule in VASP, 2 runs (74 atoms): 880 to 1,019 s each on 32 vCPUs (AMD EPYC, Intel Xeon).", "single points on a molecule, up to r²SCAN+rVV10, in VASP (74 atoms): 868 s on 32 vCPUs (AMD EPYC).", "single points on a molecule, up to PBE0, in VASP (74 atoms): 310 s on 32 vCPUs (Intel Xeon)."]}